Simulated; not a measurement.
{"series": "insertion in a surface bond, as the crystal changes (reaction: GaCH₃(g) + H* → GaH(CH₃)*; face: (000-1); cover of the other sites: H; at a surface N atom, with one top atom in four uncovered)", "what_changes": "the crystal", "about": "These values are gathered from the members' own records, and the series may have further members that aren't given here. A pair of members is compared in the methods that have both. The methods disagree on it if two put it in opposite orders, each by more than any stated margin, and it's otherwise too close to tell if one is within that margin. Signs are counted likewise. A percentage is null where the mean size is within the margin. Agreement between methods doesn't show that they're right.", "quantities": [{"quantity": "the barrier from the lowest earlier minimum on the surface to the saddle, in eV", "methods_and_checks": ["Plane-wave PAW DFT on slabs in the DFT code, with no zero-point terms. A learned potential proposed the structures, r²SCAN+rVV10 converged them, and any other method is a single point on those. This sort of step hasn't been checked against measurements. Where 17 of our saddles' energies from the gas were set against experiments, mostly for small molecules on silicon and metals, r²SCAN+rVV10 was off by 0.38 eV on average (70% of their mean size), and too low in 16. On the same structures the error was 0.30 eV (55%) in rev-vdW-DF2, 0.28 eV (51%) in RPBE. RPBE has no dispersion term, so can put a state that dispersion binds, as it does a large adsorbed molecule, far too high. The methods' agreement is therefore also counted without it."], "members": [{"member": "AlN", "r²SCAN+rVV10": 1.06, "HSE06-D3(BJ)": 1.18, "rev-vdW-DF2": 1.07, "RPBE": 1.05, "ωB97M-V": 1.36}, {"member": "GaN", "r²SCAN+rVV10": 1.09, "HSE06-D3(BJ)": 1.24, "rev-vdW-DF2": 1.1, "RPBE": 1.07, "ωB97M-V": 1.4}, {"member": "InN", "r²SCAN+rVV10": 1.25, "HSE06-D3(BJ)": 1.35, "rev-vdW-DF2": 1.24, "RPBE": 1.15}], "agreement": {"margin": 0.03, "all methods but RPBE": {"on_each_member's_sign": {"agree": 3, "disagree": 0}, "on_each_pair's_order": {"agree": 2, "disagree": 0, "too_close_to_tell": 1}}, "all methods": {"on_each_member's_sign": {"agree": 3, "disagree": 0}, "on_each_pair's_order": {"agree": 2, "disagree": 0, "too_close_to_tell": 1}}, "HSE06-D3(BJ) against r²SCAN+rVV10": {"on_each_member's_sign": {"agree": 3, "disagree": 0}, "on_each_pair's_order": {"agree": 2, "disagree": 0, "too_close_to_tell": 1}, "mean_difference": 0.123, "mean_absolute_difference_as_percent_of_the_mean_size": 10.9, "mean_absolute_difference_in_changes_between_members_as_percent_of_their_mean_size": 26.3}, "rev-vdW-DF2 against r²SCAN+rVV10": {"on_each_member's_sign": {"agree": 3, "disagree": 0}, "on_each_pair's_order": {"agree": 2, "disagree": 0, "too_close_to_tell": 1}, "mean_difference": 0.00333, "mean_absolute_difference_as_percent_of_the_mean_size": 0.9, "mean_absolute_difference_in_changes_between_members_as_percent_of_their_mean_size": 10.5}, "ωB97M-V against r²SCAN+rVV10": {"on_each_member's_sign": {"agree": 2, "disagree": 0}, "on_each_pair's_order": {"agree": 0, "disagree": 0, "too_close_to_tell": 1}, "mean_difference": 0.305, "mean_absolute_difference_as_percent_of_the_mean_size": 28.4, "mean_absolute_difference_in_changes_between_members_as_percent_of_their_mean_size": 33.3}, "RPBE against r²SCAN+rVV10": {"on_each_member's_sign": {"agree": 3, "disagree": 0}, "on_each_pair's_order": {"agree": 2, "disagree": 0, "too_close_to_tell": 1}, "mean_difference": -0.0433, "mean_absolute_difference_as_percent_of_the_mean_size": 3.8, "mean_absolute_difference_in_changes_between_members_as_percent_of_their_mean_size": 47.4}}}, {"quantity": "the largest rise on the whole way from the reactants to the products, any desorption included, in eV", "methods_and_checks": ["Plane-wave PAW DFT on slabs in the DFT code, with no zero-point terms. A learned potential proposed the structures, r²SCAN+rVV10 converged them, and any other method is a single point on those. This sort of step hasn't been checked against measurements. Where 17 of our saddles' energies from the gas were set against experiments, mostly for small molecules on silicon and metals, r²SCAN+rVV10 was off by 0.38 eV on average (70% of their mean size), and too low in 16. On the same structures the error was 0.30 eV (55%) in rev-vdW-DF2, 0.28 eV (51%) in RPBE. RPBE has no dispersion term, so can put a state that dispersion binds, as it does a large adsorbed molecule, far too high. The methods' agreement is therefore also counted without it."], "members": [{"member": "AlN", "r²SCAN+rVV10": 1.06, "HSE06-D3(BJ)": 1.18, "rev-vdW-DF2": 1.07, "RPBE": 1.05, "ωB97M-V": 1.36}, {"member": "GaN", "r²SCAN+rVV10": 1.09, "HSE06-D3(BJ)": 1.24, "rev-vdW-DF2": 1.1, "RPBE": 1.07, "ωB97M-V": 1.4}, {"member": "InN", "r²SCAN+rVV10": 1.25, "HSE06-D3(BJ)": 1.35, "rev-vdW-DF2": 1.24, "RPBE": 1.15}], "agreement": {"margin": 0.03, "all methods but RPBE": {"on_each_member's_sign": {"agree": 3, "disagree": 0}, "on_each_pair's_order": {"agree": 2, "disagree": 0, "too_close_to_tell": 1}}, "all methods": {"on_each_member's_sign": {"agree": 3, "disagree": 0}, "on_each_pair's_order": {"agree": 2, "disagree": 0, "too_close_to_tell": 1}}, "HSE06-D3(BJ) against r²SCAN+rVV10": {"on_each_member's_sign": {"agree": 3, "disagree": 0}, "on_each_pair's_order": {"agree": 2, "disagree": 0, "too_close_to_tell": 1}, "mean_difference": 0.123, "mean_absolute_difference_as_percent_of_the_mean_size": 10.9, "mean_absolute_difference_in_changes_between_members_as_percent_of_their_mean_size": 26.3}, "rev-vdW-DF2 against r²SCAN+rVV10": {"on_each_member's_sign": {"agree": 3, "disagree": 0}, "on_each_pair's_order": {"agree": 2, "disagree": 0, "too_close_to_tell": 1}, "mean_difference": 0.00333, "mean_absolute_difference_as_percent_of_the_mean_size": 0.9, "mean_absolute_difference_in_changes_between_members_as_percent_of_their_mean_size": 10.5}, "ωB97M-V against r²SCAN+rVV10": {"on_each_member's_sign": {"agree": 2, "disagree": 0}, "on_each_pair's_order": {"agree": 0, "disagree": 0, "too_close_to_tell": 1}, "mean_difference": 0.305, "mean_absolute_difference_as_percent_of_the_mean_size": 28.4, "mean_absolute_difference_in_changes_between_members_as_percent_of_their_mean_size": 33.3}, "RPBE against r²SCAN+rVV10": {"on_each_member's_sign": {"agree": 3, "disagree": 0}, "on_each_pair's_order": {"agree": 2, "disagree": 0, "too_close_to_tell": 1}, "mean_difference": -0.0433, "mean_absolute_difference_as_percent_of_the_mean_size": 3.8, "mean_absolute_difference_in_changes_between_members_as_percent_of_their_mean_size": 47.4}}}, {"quantity": "the saddle's energy from the gas, in eV", "methods_and_checks": ["Plane-wave PAW DFT on slabs in the DFT code, with no zero-point terms. A learned potential proposed the structures, r²SCAN+rVV10 converged them, and any other method is a single point on those. This sort of step hasn't been checked against measurements. Where 17 of our saddles' energies from the gas were set against experiments, mostly for small molecules on silicon and metals, r²SCAN+rVV10 was off by 0.38 eV on average (70% of their mean size), and too low in 16. On the same structures the error was 0.30 eV (55%) in rev-vdW-DF2, 0.28 eV (51%) in RPBE. RPBE has no dispersion term, so can put a state that dispersion binds, as it does a large adsorbed molecule, far too high. The methods' agreement is therefore also counted without it."], "members": [{"member": "AlN", "r²SCAN+rVV10": -0.22, "HSE06-D3(BJ)": -0.19, "rev-vdW-DF2": -0.01, "RPBE": 0.62, "ωB97M-V": 0.19}, {"member": "GaN", "r²SCAN+rVV10": -0.26, "HSE06-D3(BJ)": -0.18, "rev-vdW-DF2": -0.03, "RPBE": 0.6, "ωB97M-V": 0.16}, {"member": "InN", "r²SCAN+rVV10": -0.4, "HSE06-D3(BJ)": -0.28, "rev-vdW-DF2": -0.16, "RPBE": 0.42}], "agreement": {"margin": 0.03, "all methods but RPBE": {"on_each_member's_sign": {"agree": 1, "disagree": 2}, "on_each_pair's_order": {"agree": 2, "disagree": 0, "too_close_to_tell": 1}}, "all methods": {"on_each_member's_sign": {"agree": 0, "disagree": 3}, "on_each_pair's_order": {"agree": 2, "disagree": 0, "too_close_to_tell": 1}}, "HSE06-D3(BJ) against r²SCAN+rVV10": {"on_each_member's_sign": {"agree": 3, "disagree": 0}, "on_each_pair's_order": {"agree": 2, "disagree": 0, "too_close_to_tell": 1}, "mean_difference": 0.0767, "mean_absolute_difference_as_percent_of_the_mean_size": 26.1, "mean_absolute_difference_in_changes_between_members_as_percent_of_their_mean_size": 50.0}, "rev-vdW-DF2 against r²SCAN+rVV10": {"on_each_member's_sign": {"agree": 1, "disagree": 0, "too_close_to_tell": 2}, "on_each_pair's_order": {"agree": 2, "disagree": 0, "too_close_to_tell": 1}, "mean_difference": 0.227, "mean_absolute_difference_as_percent_of_the_mean_size": 77.3, "mean_absolute_difference_in_changes_between_members_as_percent_of_their_mean_size": 16.7}, "ωB97M-V against r²SCAN+rVV10": {"on_each_member's_sign": {"agree": 0, "disagree": 2}, "on_each_pair's_order": {"agree": 0, "disagree": 0, "too_close_to_tell": 1}, "mean_difference": 0.415, "mean_absolute_difference_as_percent_of_the_mean_size": 172.9, "mean_absolute_difference_in_changes_between_members_as_percent_of_their_mean_size": 25.0}, "RPBE against r²SCAN+rVV10": {"on_each_member's_sign": {"agree": 0, "disagree": 3}, "on_each_pair's_order": {"agree": 2, "disagree": 0, "too_close_to_tell": 1}, "mean_difference": 0.84, "mean_absolute_difference_as_percent_of_the_mean_size": 286.4, "mean_absolute_difference_in_changes_between_members_as_percent_of_their_mean_size": 22.2}}}, {"quantity": "the adsorption energy, in eV", "methods_and_checks": ["Plane-wave PAW DFT on slabs in the DFT code, with no zero-point terms. A learned potential proposed the structures, r²SCAN+rVV10 converged them, and any other method is a single point on those. This sort of step hasn't been checked against measurements. Where 17 of our saddles' energies from the gas were set against experiments, mostly for small molecules on silicon and metals, r²SCAN+rVV10 was off by 0.38 eV on average (70% of their mean size), and too low in 16. On the same structures the error was 0.30 eV (55%) in rev-vdW-DF2, 0.28 eV (51%) in RPBE. RPBE has no dispersion term, so can put a state that dispersion binds, as it does a large adsorbed molecule, far too high. The methods' agreement is therefore also counted without it."], "members": [{"member": "AlN", "r²SCAN+rVV10": -1.29, "HSE06-D3(BJ)": -1.37, "rev-vdW-DF2": -1.08, "RPBE": -0.43, "ωB97M-V": -1.17}, {"member": "GaN", "r²SCAN+rVV10": -1.35, "HSE06-D3(BJ)": -1.42, "rev-vdW-DF2": -1.13, "RPBE": -0.47, "ωB97M-V": -1.24}, {"member": "InN", "r²SCAN+rVV10": -1.65, "HSE06-D3(BJ)": -1.63, "rev-vdW-DF2": -1.39, "RPBE": -0.73}], "agreement": {"margin": 0.03, "all methods but RPBE": {"on_each_member's_sign": {"agree": 3, "disagree": 0}, "on_each_pair's_order": {"agree": 3, "disagree": 0}}, "all methods": {"on_each_member's_sign": {"agree": 3, "disagree": 0}, "on_each_pair's_order": {"agree": 3, "disagree": 0}}, "HSE06-D3(BJ) against r²SCAN+rVV10": {"on_each_member's_sign": {"agree": 3, "disagree": 0}, "on_each_pair's_order": {"agree": 3, "disagree": 0}, "mean_difference": -0.0433, "mean_absolute_difference_as_percent_of_the_mean_size": 4.0, "mean_absolute_difference_in_changes_between_members_as_percent_of_their_mean_size": 27.8}, "rev-vdW-DF2 against r²SCAN+rVV10": {"on_each_member's_sign": {"agree": 3, "disagree": 0}, "on_each_pair's_order": {"agree": 3, "disagree": 0}, "mean_difference": 0.23, "mean_absolute_difference_as_percent_of_the_mean_size": 16.1, "mean_absolute_difference_in_changes_between_members_as_percent_of_their_mean_size": 13.9}, "ωB97M-V against r²SCAN+rVV10": {"on_each_member's_sign": {"agree": 2, "disagree": 0}, "on_each_pair's_order": {"agree": 1, "disagree": 0}, "mean_difference": 0.115, "mean_absolute_difference_as_percent_of_the_mean_size": 8.7, "mean_absolute_difference_in_changes_between_members_as_percent_of_their_mean_size": 16.7}, "RPBE against r²SCAN+rVV10": {"on_each_member's_sign": {"agree": 3, "disagree": 0}, "on_each_pair's_order": {"agree": 3, "disagree": 0}, "mean_difference": 0.887, "mean_absolute_difference_as_percent_of_the_mean_size": 62.0, "mean_absolute_difference_in_changes_between_members_as_percent_of_their_mean_size": 16.7}}}, {"quantity": "the reaction energy, in eV", "methods_and_checks": ["Plane-wave PAW DFT on slabs in the DFT code, with no zero-point terms. A learned potential proposed the structures, r²SCAN+rVV10 converged them, and any other method is a single point on those. This sort of step hasn't been checked against measurements. Where 17 of our saddles' energies from the gas were set against experiments, mostly for small molecules on silicon and metals, r²SCAN+rVV10 was off by 0.38 eV on average (70% of their mean size), and too low in 16. On the same structures the error was 0.30 eV (55%) in rev-vdW-DF2, 0.28 eV (51%) in RPBE. RPBE has no dispersion term, so can put a state that dispersion binds, as it does a large adsorbed molecule, far too high. The methods' agreement is therefore also counted without it."], "members": [{"member": "AlN", "r²SCAN+rVV10": -1.62, "HSE06-D3(BJ)": -1.64, "rev-vdW-DF2": -1.22, "RPBE": -0.61, "ωB97M-V": -1.42}, {"member": "GaN", "r²SCAN+rVV10": -1.6, "HSE06-D3(BJ)": -1.56, "rev-vdW-DF2": -1.2, "RPBE": -0.57, "ωB97M-V": -1.37}, {"member": "InN", "r²SCAN+rVV10": -1.51, "HSE06-D3(BJ)": -1.38, "rev-vdW-DF2": -1.09, "RPBE": -0.47}], "agreement": {"margin": 0.03, "all methods but RPBE": {"on_each_member's_sign": {"agree": 3, "disagree": 0}, "on_each_pair's_order": {"agree": 2, "disagree": 0, "too_close_to_tell": 1}}, "all methods": {"on_each_member's_sign": {"agree": 3, "disagree": 0}, "on_each_pair's_order": {"agree": 2, "disagree": 0, "too_close_to_tell": 1}}, "HSE06-D3(BJ) against r²SCAN+rVV10": {"on_each_member's_sign": {"agree": 3, "disagree": 0}, "on_each_pair's_order": {"agree": 2, "disagree": 0, "too_close_to_tell": 1}, "mean_difference": 0.05, "mean_absolute_difference_as_percent_of_the_mean_size": 4.0, "mean_absolute_difference_in_changes_between_members_as_percent_of_their_mean_size": 136.4}, "rev-vdW-DF2 against r²SCAN+rVV10": {"on_each_member's_sign": {"agree": 3, "disagree": 0}, "on_each_pair's_order": {"agree": 2, "disagree": 0, "too_close_to_tell": 1}, "mean_difference": 0.407, "mean_absolute_difference_as_percent_of_the_mean_size": 25.8, "mean_absolute_difference_in_changes_between_members_as_percent_of_their_mean_size": 18.2}, "ωB97M-V against r²SCAN+rVV10": {"on_each_member's_sign": {"agree": 2, "disagree": 0}, "on_each_pair's_order": {"agree": 0, "disagree": 0, "too_close_to_tell": 1}, "mean_difference": 0.215, "mean_absolute_difference_as_percent_of_the_mean_size": 13.4, "mean_absolute_difference_in_changes_between_members_as_percent_of_their_mean_size": null}, "RPBE against r²SCAN+rVV10": {"on_each_member's_sign": {"agree": 3, "disagree": 0}, "on_each_pair's_order": {"agree": 2, "disagree": 0, "too_close_to_tell": 1}, "mean_difference": 1.03, "mean_absolute_difference_as_percent_of_the_mean_size": 65.1, "mean_absolute_difference_in_changes_between_members_as_percent_of_their_mean_size": 27.3}}}]}